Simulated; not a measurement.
{"formula": "La4ZnGa3", "space_group": "I4/mmm", "property": "vacancy", "of": {"defect": "Zn vacancy", "charge": 0}, "method": {"name": "r²SCAN supercell, relaxed in a fixed cell", "program": "dft", "known_error": "In 25 pure metals the vacancy's energy was 0.3 eV from the measured one on average and up to 1.1 eV off; no alloy or metallic compound was checked, and of magnetic compounds only two oxides, whose O vacancies were 0.3 and 0.9 eV too high."}, "notes": ["It is in a supercell of 48 atoms that repeats every 11.3 Å.", "Its cell was run without spin, so no moment was looked for.", "In the compound the chemical potential of Zn is at most its element's, and wherever it is lower, the vacancy costs less by as much."], "values": {"formation_energy_with_its_atom_put_in_its_element_eV": 0.78, "the_same_with_no_atom_moved_eV": 0.8, "element_as": "hcp Zn (space group P6_3/mmc)", "change_of_net_moment_muB": null}, "structure": {"cell": {"a": 5.313, "c": 15.214}, "sites": [["La", "8g", 0, 0.5, 0.1251], ["Zn", "2a", 0, 0, 0], ["Ga", "2b", 0, 0, 0.5], ["Ga", "4e", 0, 0, 0.2478]], "relaxed_in": "r²SCAN", "starting_structure": "a calculated one from the Alexandria database"}, "ground_state": {"method": "r²SCAN", "program": "dft", "energy_above_hull_meV_per_atom": 50, "magnetic_order": "none"}, "notes_on_the_results": {"notes": ["Relaxing moves the nearest atoms: 8 La by 0.02 Å inwards on average; 6 Ga by under 0.01 Å on average.", "A learned potential (PET-OMat) gave DFT its first guess, and found no other low minimum by pushing the atoms around this vacancy."]}, "run_times": {"this_property": ["The learned potential PET-OMat, relaxations of a supercell with a vacancy (47 atoms, 1 defect position): 23 s on 16 vCPUs (AMD EPYC).", "r²SCAN relaxation in a fixed cell, 2 runs (18 k-points): 28 s (48 atoms, 3 steps) and 85 s (47 atoms, 4 steps) on 16 vCPUs.", "r²SCAN single point, 3 runs: from 24 s (47 atoms, 18 k-points) to 3.8 min (47 atoms, 120 k-points) on 16 vCPUs, summing to 5.0 min.", "r²SCAN single point (8 atoms, 108 k-points): 15 s on 4 vCPUs (Intel Xeon).", "Together these used 2.0 vCPU-hours.", "Its runs, timed or not, include those on the perfect crystal, but not any shared ones behind its element's energy."]}}